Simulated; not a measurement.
{"formula": "ZnFe2(SeO3)4", "space_group": "Pc", "property": "surface energy and band edges", "of": {"face": "(0 1 0)", "termination": "2 O, with Se at 0.23 Å beneath it as cut"}, "method": {"name": "r²SCAN+U (U = 2.5 eV on Fe) on a slab, with HSE06 for the band edges that are marked so", "program": "dft", "known_error": "Magnets with a gap are untested, and on ten faces of other crystals ionisation energies were on average 0.8 eV too low in r²SCAN and 0.4 eV off in HSE06, and up to 1.7 and 1.1 too low. No slab in those tests had a U."}, "notes": ["The slab was started in the crystal's magnetic order, and no other was tried at the face.", "The band edges are the crystal's own, and leave out the face's states in the gap.", "The moments are sizes, for each element's outermost atoms, however deep those lie. Each is within a sphere whose radius is about 0.4 of its atom's shortest bond, so a change in that bond at the face changes the value by that alone.", "The cut breaks 6.0 Se–O (1.69 to 1.72 Å) bonds per nm², for the two new faces together.", "With a U, the d or f electrons at a face may have several states, and no other was sought.", "The slab is bare and stoichiometric. A learned potential (PET-OMat) chose its cut and starting positions, from which r²SCAN+U relaxed it, with its middle held. A reconstruction may have been missed.", "The remaining notes are on the crystal's structure and ground state.", "In our tests on oxides, the gap in r²SCAN with a U missed measured ones by 0.5 eV on average, and was about as often too wide as too narrow.", "r²SCAN+U can choose the wrong magnetic order, or give one to a crystal that really has none."], "caution": "Some of these results are doubtful; see the notes after them.", "structure": {"cell": {"a": 8.223, "b": 8.033, "c": 8.091, "beta": 92.26}, "sites": [["Zn", "2a", 0.0002, 0.0997, -0.0005], ["Fe", "2a", 0.1629, 0.2621, 0.4055], ["Fe", "2a", 0.6539, 0.2367, 0.8989], ["Se", "2a", 0.3408, 0.0685, 0.1081], ["Se", "2a", 0.4835, 0.4419, 0.5748], ["Se", "2a", 0.7485, 0.1798, 0.3203], ["Se", "2a", 0.9722, 0.4026, 0.7066], ["O", "2a", 0.046, 0.4688, 0.3573], ["O", "2a", 0.1431, 0.305, 0.6476], ["O", "2a", 0.175, 0.19, 0.165], ["O", "2a", 0.2235, 0.0169, 0.449], ["O", "2a", 0.3886, 0.3361, 0.4132], ["O", "2a", 0.4436, 0.215, 0.0086], ["O", "2a", 0.5855, 0.2795, 0.667], ["O", "2a", 0.6393, 0.008, 0.3497], ["O", "2a", 0.6405, 0.4711, 0.9713], ["O", "2a", 0.7981, 0.164, 0.1148], ["O", "2a", 0.8945, 0.2477, 0.8301], ["O", "2a", 0.9347, 0.1291, 0.4134]], "relaxed_in": "r²SCAN+U (U = 2.5 eV on Fe)", "starting_structure": "a calculated one from the Materials Project", "slab": {"atoms": 114, "thickness_A": 24.1, "surface_cell": {"a": 8.09, "b": 8.22, "gamma": 92.3}}}, "values": {"surface_energy_J_per_m2": 0.52, "ionisation_energy_eV": 7.49, "electron_affinity_eV": 4.98, "ionisation_energy_hse06_eV": 8.17, "electron_affinity_hse06_eV": 4.69, "gap_at_face_eV": 1.81, "filled_surface_states_above_valence_top_eV": 0.69, "tensile_surface_stress_averaged_over_directions_N_per_m": 0.1, "outer_atoms_move_out_from_slab_middle_A": {"O": {"least": -0.89, "greatest": -0.54}}, "moment_within_spheres_of_topmost_atoms_μB": {"Fe": 3.82}, "their_moment_within_spheres_in_the_crystal_μB": {"Fe": 3.97}}, "ground_state": {"method": "r²SCAN+U", "program": "dft", "energy_above_hull_meV_per_atom": 1, "magnetic_order": "antiferromagnetic"}, "notes_on_the_results": {"notes": ["Relaxing forms new Se–O bonds of 1.63 Å in place of severed ones.", "It moves O atoms by up to 2.2 Å, so the values are of a face that has rearranged, and may no longer end as it was cut."]}, "run_times": {"this_property": ["The learned potential PET-OMat, first guess at the structure, which DFT may not use (38 atoms): 19 s on 4 vCPUs (Intel Xeon).", "The learned potential PET-OMat, screening and relaxations of candidate slabs, 6 runs: from 96 s (at most 96 atoms, 1 face) to 7.8 min (at most 200 atoms, 6 faces) on 16 vCPUs (AMD EPYC), summing to 26 min.", "r²SCAN+U relaxation in a fixed cell, 4 runs (spin-polarised, cell with vacuum): from 95 s (76 atoms, 4 k-points, 7 steps) to 20 min (114 atoms, 6 k-points, 13 steps) on 16 vCPUs (AMD EPYC), summing to 32 min.", "r²SCAN+U single point, 23 runs (spin-polarised): from 36 s (38 atoms, 3×3×3 k-mesh) to 40 min (114 atoms, 49 k-points, cell with vacuum) on 16 vCPUs (AMD EPYC), summing to 3.3 h.", "r²SCAN+U single point, 2 runs (114 atoms, 35 k-points, spin-polarised, cell with vacuum): 15 to 22 min each on 32 vCPUs (AMD EPYC).", "r²SCAN+U single point with band energies, 3 runs (spin-polarised): from 37 s (38 atoms, 3×3×3 k-mesh, bands at 1 k-point) to 9.7 min (114 atoms, 12 k-points, bands at 17 k-points, cell with vacuum) on 16 vCPUs (AMD EPYC), summing to 17 min.", "HSE06 single point with band energies (38 atoms, 3×3×3 k-mesh, bands at 4 k-points, spin-polarised): 2.2 min on 32 vCPUs (AMD EPYC).", "HSE06 single point (76 atoms, 4 k-points, spin-polarised, cell with vacuum): 4.2 min on 16 vCPUs (AMD EPYC).", "Together these used 94 vCPU-hours.", "These runs were for 6 cuts of its faces together."]}}